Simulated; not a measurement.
{"formula": "Rb3CeU2S6", "space_group": "C2/m", "property": "refractive index and optical absorption", "method": {"name": "r²SCAN+rVV10 by independent particles, moved to HSE06's gap, without excitons, local fields, phonons or spin–orbit coupling", "program": "dft"}, "notes": ["Coordinates of k are in the reciprocal axes of the conventional cell.", "The remaining notes are on the crystal's structure and ground state.", "r²SCAN leaves the 4f electron of trivalent Ce at the Fermi level, which can make an insulator a metal. A partly filled 4f shell has several states in r²SCAN, and a calculation can end in one that is up to 0.1 eV per atom above the lowest.", "A partly filled 5f shell has several states in r²SCAN, and a calculation can end in one that is up to 0.1 eV per atom above the lowest, with another gap and another ranking of the magnetic orders.", "The ground state's moments on uranium are the spins alone, without the orbital moments that spin–orbit coupling brings. The real moments on uranium, and their order, may be quite different, or they may vanish.", "r²SCAN puts the filled 5f levels of uranium too high and the empty ones too low, so the real gap may be much wider than r²SCAN's.", "With spin–orbit coupling a gap in r²SCAN+rVV10 is usually too narrow, so it needn't be nearer the real one than the gap without.", "r²SCAN+rVV10 can choose the wrong magnetic order, or give one to a crystal that really has none."], "caution": "Some of these results are doubtful; see the notes after them.", "values": {"refractive_index_at_589_nm": null, "onset_of_direct_absorption_at_1_per_μm_eV": null}, "structure": {"cell": {"a": 7.243, "b": 12.545, "c": 8.004, "beta": 107.56}, "sites": [["Rb", "2a", 0, 0, 0], ["Rb", "4g", 0, 0.335, 0], ["Ce", "2d", 0, 0.5, 0.5], ["U", "4h", 0, 0.1668, 0.5], ["S", "4i", 0.2277, 0, 0.6984], ["S", "8j", 0.2356, 0.3308, 0.6991]], "relaxed_in": "r²SCAN+rVV10", "starting_structure": "a calculated one from the Alexandria database"}, "ground_state": {"method": "r²SCAN+rVV10", "program": "dft", "energy_above_hull_meV_per_atom": 0, "magnetic_order": "ferromagnetic", "kind_of_order_is_decided_in_this_method": false}, "notes_on_the_results": {"notes": ["The unshifted direct gap is under 0.15 eV. The dipoles grow as one over that gap, and a shift doesn't shrink them, so the absorption near the edge can be far too high. So none of the figures in these notes is given as a value.", "Optical spectrum by independent particles, in the DFT code with r²SCAN+rVV10, without excitons, local fields, phonons or spin–orbit coupling. Every transition is moved up by 0.69 eV, which makes the least direct gap 0.80 eV, as in HSE06. That is also its band gap.", "The transition across r²SCAN+rVV10's least direct gap, at the zone-boundary point k = (0, 1, 0), is weak: its Kane energy 2|p|²/m is 0.29 eV, as a mean over polarisations. The first one at that point whose mean Kane energy is 1 eV or more lies 3.03 eV higher.", "Averaged over polarisations, absorption reaches 1 per μm (10⁴ cm⁻¹) at 0.80 eV, which is at the band gap of 0.80 eV, and 10 per μm at 1.00 eV. At 589 nm (2.10 eV) it is 9.3 per μm.", "Some polarisation reaches 1 per μm at 0.80 eV, and at 0.98 eV all of them do, a spread of 0.18 eV. The first polarisation lies at 30° from a and the last nearly perpendicular to the ab plane, 90° apart.", "Up to 8 eV, the mean ε₂, smoothed by 0.1 eV, has peaks of 7.3 at 1.3 eV and 5.3 at 5.7 eV.", "With the ions held, the mean permittivity is 7.83 in the static limit, for a long-wave index of 2.80 and a birefringence of 0.836. At 589 nm the mean refractive index is 1.85 (1.52 at 30° from b, 1.90 at 30° from a and 2.15 perpendicular to the ab plane), with a birefringence of 0.627. That photon's energy lies above the direct gap, so the index there is the real part of a complex one, and can change fast with the wavelength. The mean index rises by 0.0655 from 656 to 486 nm, for an Abbe number of 13.1, which doesn't count, since the crystal absorbs at or near those wavelengths.", "Sunlight (AM1.5G) offers 54.5 mA/cm² above the band gap of 0.80 eV, of which a film 500 nm thick on a mirror, with no reflection at its front, absorbs 53.9. With only the radiative loss of a perfect absorber with that gap, the film's efficiency would be 25.6%.", "The shift exceeds the gap that it corrects, so the strength of the absorption near the edge is uncertain. In a magnet one shift for all transitions is crude, and those within an ion's own shell, which colour many such crystals, are missing. Its magnetic order, with its orbitals, has less symmetry than the given structure, and so adds to any difference between polarisations. Domains, or warmth, would average that part out. With uranium, spin–orbit coupling could lower the edge by anything from almost nothing to about 1.2 eV, and no value from this spectrum is corrected for that. If p, d or f levels of uranium form a band edge, spin–orbit coupling mixes them, which can brighten a weak or forbidden transition, though not one that parity forbids, and can shrink the spread between polarisations. r²SCAN+rVV10 misplaces the f levels of Ce and uranium, so the transitions from or to them are unreliable.", "The remaining notes are on the crystal's structure and ground state.", "The magnetic order is undecided, since an order that lay near or below parallel spins in rougher runs has no final run on this structure."], "on_the_method": {"known_error": "Our tests don't cover a spectrum that fails its checks."}}, "run_times": {"this_property": ["HSE06 single point with band energies, 3 runs (12 atoms, 3×3×3 k-mesh, bands at 8 k-points, spin-polarised): 7.2 to 47 min each on 16 vCPUs, summing to 85 min.", "PBEsol+U single point, 2 runs (12 atoms, 8 k-points, spin-polarised): 25 s to 3.1 min each on 4 vCPUs (Intel Xeon).", "PBEsol+U search for the lowest filling of the orbitals (12 atoms, 8 k-points, spin-polarised, light settings): 3.0 min on 4 vCPUs (Intel Xeon).", "r²SCAN+rVV10 single point with independent-particle optics (12 atoms, 120 k-points, 98 empty bands, k·p interpolation between the k-points, spin-polarised): 18 min on 32 vCPUs (Intel Xeon).", "r²SCAN+rVV10 single point with independent-particle optics (12 atoms, 120 k-points, 1 k-point for the optics, 52 empty bands, spin-polarised): 8.9 min on 16 vCPUs (Intel Xeon).", "Together these used 35 vCPU-hours."]}}